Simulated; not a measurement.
{"formula": "V5W3", "space_group": "Cmmm", "property": "surface energy and work function", "of": {"face": "(0 1 0)", "terminations": ["V2W2, with V3W at 2.20 Å beneath it as cut", "V3W, with V2W2 at 2.20 Å beneath it as cut"]}, "method": {"name": "r²SCAN on a slab", "program": "dft", "known_error": "In our r²SCAN tests, work functions were 0.2 eV too low on average and up to 0.7 (37 faces of 16 crystals), and five elements' mean surface energies within 21% of measurement; compounds' are untested."}, "notes": ["The surface stress is rough: in our test on one face of a metal, it went from 0.8 to 1.9 N/m with the mesh and the thickness.", "The cut breaks 30.9 V–W (2.65 to 3.08 Å), 23.2 V–V (2.68 to 3.05 Å) and 7.7 W–W (2.71 Å) bonds per nm², for the two new faces together.", "The slab's two sides differ, so its energy and stress are their means, and any pair of numbers is in the order of the terminations.", "The slab is bare and stoichiometric. A learned potential (PET-OMat) chose its cut and starting positions, from which r²SCAN relaxed it, with its middle held. A reconstruction may have been missed, and no other thickness was tried.", "The values leave out spin–orbit coupling."], "values": {"mean_surface_energy_J_per_m2": 3.0, "work_function_eV": [4.94, 4.89], "mean_tensile_surface_stress_averaged_over_directions_N_per_m": 3.1, "outer_atoms_move_out_from_slab_middle_A": [{"W": -0.05, "V": -0.13}, {"V": -0.12, "W": -0.02}]}, "structure": {"cell": {"a": 8.464, "b": 8.798, "c": 3.062}, "sites": [["V", "2a", 0, 0, 0], ["V", "4e", 0.25, 0.25, 0], ["V", "4h", 0.2497, 0, 0.5], ["W", "2b", 0.5, 0, 0], ["W", "4j", 0, 0.2452, 0.5]], "relaxed_in": "r²SCAN", "starting_structure": "a calculated one from the Alexandria database", "slab": {"atoms": 24, "thickness_A": 13.2, "surface_cell": {"a": 3.06, "b": 8.46, "gamma": 90.0}}}, "ground_state": {"method": "r²SCAN", "program": "dft", "energy_above_hull_meV_per_atom": 12, "magnetic_order": "none"}, "run_times": {"this_property": ["The learned potential PET-OMat, first guess at the structure, which DFT may not use (8 atoms): 10 s on 4 vCPUs (AMD EPYC).", "The learned potential PET-OMat, screening and relaxations of candidate slabs, 4 runs (at most 112 atoms): from 24 s (1 face) to 1.7 min (12 faces) on 16 vCPUs (Intel Xeon), summing to 3.1 min.", "r²SCAN relaxation in a fixed cell, 3 runs (24 atoms, cell with vacuum, 5 steps): from 3.8 min (60 k-points) to 5.8 min (72 k-points) on 16 vCPUs (AMD EPYC), summing to 14 min.", "r²SCAN single point, 6 runs: from 33 s (8 atoms, 1,782 k-points) to 1.8 min (24 atoms, 162 k-points, cell with vacuum) on 16 vCPUs (AMD EPYC), summing to 7.0 min.", "Together these used 6.4 vCPU-hours.", "These runs were for 3 cuts of its faces together."]}}